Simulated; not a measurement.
{"formula": "Y3ZrSb4", "space_group": "Cmmm", "property": "electric field gradients and quadrupole couplings", "method": {"name": "r²SCAN+rVV10", "program": "dft", "known_error": "In our tests on 74 crystals, 83 quadrupole couplings of various elements lay typically 10% from the measured ones, and within 25% four times in five, though small ones can be far off."}, "notes": ["The gradients are for atoms at rest. Vzz is the tensor's principal value of largest size. A coupling is the size of eQVzz/h, for the isotope's tabulated quadrupole moment Q (Stone, IAEA, INDC(NDS)-0833, 2021). A site's number counts its element's sites in the structure's order.", "Spin–orbit coupling is left out, which can move the gradients at and beside Sb. In our tests it moved some heavy elements' by next to nothing, and Bi's in Bi₂Se₃ by over half."], "caution": "Some of these results are doubtful; see the notes after them.", "structure": {"cell": {"a": 8.618, "b": 12.156, "c": 4.288}, "sites": [["Y", "2a", 0, 0, 0], ["Y", "4f", 0.25, 0.25, 0.5], ["Zr", "2b", 0.5, 0, 0], ["Sb", "4h", 0.26, 0, 0.5], ["Sb", "4i", 0, 0.2552, 0]], "relaxed_in": "r²SCAN+rVV10", "starting_structure": "a calculated one from the Alexandria database"}, "values": {"sites": {"Y1": {"Vzz_1e21_V_per_m2": 0.69, "asymmetry": 0.36}, "Y2": {"Vzz_1e21_V_per_m2": 0.99, "asymmetry": 0.53}, "Zr": {"Vzz_1e21_V_per_m2": 1.07, "asymmetry": 0.15, "isotope": "91Zr", "quadrupole_coupling_size_MHz": 4.54, "highest_NQR_line_MHz": 1.36}, "Sb1": {"Vzz_1e21_V_per_m2": -3.65, "asymmetry": 0.12, "Vzz_axis": "along b (towards a neighbouring Y)", "isotope": "121Sb", "quadrupole_coupling_size_MHz": 47.9, "highest_NQR_line_MHz": 14.3}, "Sb2": {"Vzz_1e21_V_per_m2": 4.08, "asymmetry": 0.1, "Vzz_axis": "along b (along its bonds to Y and Zr)", "isotope": "121Sb", "quadrupole_coupling_size_MHz": 53.5, "highest_NQR_line_MHz": 16.0}}}, "ground_state": {"method": "r²SCAN+rVV10", "program": "dft", "energy_above_hull_meV_per_atom": 36, "magnetic_order": "none"}, "notes_on_the_results": {"notes": ["By Löwdin's projections, Sb1's p orbital along the axis of Vzz holds 1.33 electrons, and the two across it 1.30 each on average; Sb2's p orbital along the axis of Vzz holds 1.31 electrons, and the two across it 1.33 each on average. These counts move charge from anions to cations, so they compare only between sites with like neighbours, and to about 0.03 electron. In our tests an imbalance of under 0.2 electron followed the gradient poorly.", "At Y1, Y2 and Zr, a coarser mesh of k-points may change the gradient by up to a quarter, or by 0.04 × 10²¹ V/m² where it is small."]}, "run_times": {"this_property": ["r²SCAN+rVV10 single point with electric field gradients, 2 runs (8 atoms): 17 s (864 k-points) and 26 s (1,920 k-points) on 16 vCPUs (AMD EPYC).", "r²SCAN+rVV10 single point (8 atoms, 384 k-points): 30 s on 4 vCPUs (AMD EPYC).", "Together these used 13 vCPU-minutes."]}}